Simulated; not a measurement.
{"formula": "CsMoF6", "space_group": "Immm", "property": "Bader charges", "method": {"name": "r²SCAN+U (U = 2.7 eV on Mo), with Bader's analysis of the density", "program": "our DFT code", "known_error": "In our tests on over 100 crystals, our DFT code's and VASP's mean charges of an element differed by 0.01 e in the median, and by about 0.3 e at most, in perchlorates, where our DFT code's match a calculation with all the electrons."}, "notes": ["A Bader charge is not an oxidation state: in a salt it's usually smaller, and in an alloy it also counts how the atoms share the space.", "Our own script averages the atoms' charges, and gives any maximum of the density on a bond between two like atoms of a non-metal or metalloid to those atoms.", "The remaining notes are on the crystal's structure and ground state.", "The gap in r²SCAN+U may be too narrow, but a U on Mo or W can also open a gap in a crystal that is really a metal.", "r²SCAN+U can choose the wrong magnetic order, or give one to a crystal that really has none.", "A U can give moments to a compound with one d electron that really has none, as it does the metal SrVO₃, and VO₂, whose ions really pair.", "With a U, an order of the d orbitals can distort a crystal far more than it really does."], "caution": "The crystal's structure or ground state is in some doubt; see the notes after the results.", "values": {"mean_charges_e": {"Cs": 0.97, "Mo": 3.01, "F": -0.66}, "mean_basin_volumes_Å3": {"Cs": 37.3, "Mo": 8.9, "F": 16.9}}, "structure": {"cell": {"a": 6.839, "b": 7.059, "c": 9.77}, "sites": [["Cs", "2a", 0, 0, 0], ["Mo", "2c", 0.5, 0.5, 0], ["F", "4i", 0, 0, 0.3046], ["F", "8n", 0.3103, 0.307, 0]], "relaxed_in": "r²SCAN+U (U = 2.7 eV on Mo)", "starting_structure": "a guess, made by putting other elements into another crystal's structure, and relaxing or resizing it with learned potentials"}, "ground_state": {"method": "r²SCAN+U", "program": "our DFT code", "energy_above_hull_meV_per_atom": 39, "magnetic_order": "ferromagnetic", "kind_of_order_is_decided_in_this_method": false}, "notes_on_the_results": {"notes": ["The basins leave out 37% of the cell, where the density is under 0.001 electrons per bohr³.", "The remaining notes are on the crystal's structure and ground state.", "The crystal's relaxation began in space group Fm-3m with 8 atoms in the primitive cell, and didn't keep that symmetry.", "The crystal lies 39 meV per atom above another structure of this formula, one from OQMD in space group R-3.", "The magnetic order is undecided, since the lowest states are too close to rank with confidence."]}, "run_times": {"this_property": ["Our DFT code, r²SCAN+U single point with Bader charges (8 atoms, 192 k-points, spin-polarised): 53 s on 4 vCPUs (Intel Xeon)."]}}